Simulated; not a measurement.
{"formula": "La2Ir4Sn3Ge", "space_group": "P-4m2", "property": "relaxed structure and formation energy", "method": {"name": "r²SCAN", "program": "our DFT code", "known_error": "On alloys and other crystals with few anions or none in our tests, it missed measured formation enthalpies by 0.05 eV per atom and volumes by 1.5% on average. Its competing phases and elements may have used any of our builds. Put on one zero, their energies agreed within 0.13 meV per atom in nine of ten, but about one magnetic run in fifty ended in another state."}, "notes": ["A learned potential took the relaxation's first steps, and DFT finished it. No distortion of lower symmetry was looked for, except any that an order of spins or orbitals brings, so the crystal may be unstable against one.", "The values with spin–orbit coupling rest on a further run, with no atom moved. All the others leave it out. In our tests on six compounds, our DFT code and VASP differed by 0.01 eV per atom on average in the coupling's effect on the formation energy.", "The hull is built from a list of measured and predicted phases of these elements, in the same method. Most of those were relaxed by a learned potential and then loosely by DFT, which in a few left the potential's cell as it was.", "In our tests the cohesive energies of 22 transition metals missed by 0.4 eV per atom on average, and a compound carries its elements' errors in proportion.", "The states at the Fermi level are averaged over about 0.1 eV.", "A label such as Ir1 counts that element's sites, in the structure's order.", "The formation energy is relative to double hcp La, fcc Ir, grey Sn and diamond Ge.", "Our list of phases has no other structure of this formula, so none was compared.", "r²SCAN puts grey tin, the reference for Sn, about 0.1 eV per atom too far below white tin, the metal (against the real difference in Mehl et al., arXiv:2010.07168). So a metal's formation energy can be about 0.1 eV too high for each Sn atom, as our fit to measured intermetallics also finds, with a wide scatter. That changes its energy above the hull only where elemental Sn is a competing phase."], "values": {"formation_energy_eV_per_atom": -0.688, "energy_above_hull_meV_per_atom": 50, "cohesive_energy_eV_per_atom": 5.69, "band_gap_eV": 0.0, "states_at_fermi_level_per_eV_per_atom": 0.54, "unenhanced_sommerfeld_coefficient_mJ_per_K2_per_mol_of_atoms": 1.27, "density_g_per_cm3": 11.54, "volume_Å3_per_atom": 21.23, "magnetic_order": "none", "formation_energy_with_spin_orbit_eV_per_atom": -0.675, "band_gap_with_spin_orbit_eV": 0.0, "states_at_fermi_level_with_spin_orbit_per_eV_per_atom": 0.55, "dimensions_of_bonding": 3, "is_polar": false, "nearest_neighbours_Å": {"Ir–Ge": 2.59, "Ir–Sn": 2.59, "La–Ir": 3.4}, "neighbours": {"La": "8 Ir (4 at 3.40 and 4 at 3.54 Å), 6 Sn at 3.42 Å and 2 Ge at 3.42 Å", "Ir1 and Ir2": "4 Sn at 2.64 Å, 4 Ir at 3.15 Å and 4 La at 3.54 Å", "Ir3": "3 Sn (2 at 2.59 and 1 at 2.60 Å), 2 Ge at 2.59 Å and 4 La at 3.40 Å", "Sn1": "4 Ir at 2.59 Å, 4 Ge at 3.15 Å and 4 La at 3.42 Å", "Sn2": "5 Ir (1 at 2.60 and 4 at 2.64 Å) and 4 La at 3.42 Å", "Ge": "4 Ir at 2.59 Å, 4 Sn at 3.15 Å and 4 La at 3.42 Å [distorted cuboctahedron]"}, "lowest_mixture_of_other_formulas": [{"formula": "LaIr2Sn2", "space_group": "P4/nmm", "share_of_atoms": 0.5, "formation_energy_eV_per_atom": -0.68, "structure_is_by_analogy": true}, {"formula": "LaIr2SnGe", "space_group": "P4/nmm", "share_of_atoms": 0.5, "formation_energy_eV_per_atom": -0.794, "structure_is_from": "our own calculations"}], "energy_above_that_mixture_meV_per_atom": 50}, "structure": {"cell": {"a": 4.461, "c": 10.665}, "sites": [["La", "2g", 0, 0.5, 0.2575], ["Ir", "1a", 0, 0, 0], ["Ir", "1b", 0.5, 0.5, 0], ["Ir", "2g", 0, 0.5, 0.623], ["Sn", "1c", 0.5, 0.5, 0.5], ["Sn", "2g", 0, 0.5, 0.8672], ["Ge", "1d", 0, 0, 0.5]], "relaxed_in": "r²SCAN", "before_relaxation": {"source": "a calculated one from the Alexandria database", "space_group": "P-4m2", "cell": {"a": 4.481, "c": 10.768}, "sites": [["La", "2g", 0, 0.5, 0.2574], ["Ir", "1a", 0, 0, 0], ["Ir", "1b", 0.5, 0.5, 0], ["Ir", "2g", 0, 0.5, 0.6236], ["Sn", "1c", 0.5, 0.5, 0.5], ["Sn", "2g", 0, 0.5, 0.8666], ["Ge", "1d", 0, 0, 0.5]]}}, "notes_on_the_results": {"notes": ["No lower state came from starting with parallel spins."]}, "run_times": {"relaxation_and_ground_state": ["The learned potential PET-MAD, first guess at the structure, which DFT may not use (10 atoms): 15 s on 4 vCPUs (AMD EPYC).", "Our DFT code, r²SCAN single point, 5 runs (10 atoms): from 10 s (144 k-points, light settings) to 22 s (432 k-points) on 4 vCPUs (AMD EPYC), summing to 84 s.", "Our DFT code, r²SCAN relaxation (10 atoms, 196 k-points, 6 steps): 16 s on 16 vCPUs (AMD EPYC).", "Our DFT code, r²SCAN single point with band energies (10 atoms, 200 k-points, bands at 121 k-points): 13 s on 16 vCPUs (AMD EPYC).", "Our DFT code, r²SCAN single point with density of states (10 atoms, 147 k-points, 1,176-point k-mesh for the density of states): 12 s on 16 vCPUs (AMD EPYC).", "Our DFT code, r²SCAN+SOC single point with density of states (10 atoms, 147 k-points, 1,176-point k-mesh for the density of states): 40 s on 16 vCPUs (AMD EPYC).", "Together these used 28 vCPU-minutes."]}}